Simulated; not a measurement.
{"formula": "BaZn3Sn3", "space_group": "R-3m", "property": "Mössbauer parameters", "of": {"nucleus": "119Sn"}, "method": {"name": "r²SCAN", "program": "dft", "known_error": "In our tests its isomer shifts missed 27 measured ones by 0.12 mm/s on average, and its splittings were typically a quarter off, and too large for tin(II)."}, "notes": ["The parameters are for atoms at rest. Velocities are for the γ ray of 23.87 keV. The splitting has the sign of eQVzz, for the excited level's tabulated quadrupole moment Q of −132 mb (Stone, IAEA, INDC(NDS)-0833, 2021).", "The isomer shift is against CaSnO₃ or SnO₂, from the density at the nucleus by a straight line that is fitted to the measured shifts of 27 sites. How well it ranks similar crystals hasn't been tested.", "Spin–orbit coupling is left out, which can move the gradients at and beside Sn. In our tests it moved some heavy elements' by next to nothing, and Bi's in Bi₂Se₃ by over half.", "Where the asymmetry is near 1, the signs and Vzz's axis say little.", "The remaining notes are on the crystal's structure and ground state.", "r²SCAN puts grey tin, the reference for Sn, about 0.1 eV per atom too far below white tin, the metal (against the real difference in Mehl et al., arXiv:2010.07168). So a metal's formation energy can be about 0.1 eV too high for each Sn atom, as our fit to measured intermetallics also finds, with a wide scatter. That changes its energy above the hull only where elemental Sn is a competing phase."], "structure": {"cell": {"a": 6.792, "c": 27.568}, "sites": [["Ba", "6c", 0, 0, 0.1997], ["Zn", "18h", 0.1258, 0.8742, 0.6837], ["Sn", "18h", 0.1552, 0.8448, 0.0821]], "relaxed_in": "r²SCAN", "starting_structure": "a calculated one from the Alexandria database"}, "values": {"sites": {"Sn": {"isomer_shift_mm_per_s": 2.39, "quadrupole_splitting_mm_per_s": 1.47, "Vzz_1e21_V_per_m2": -15.6, "asymmetry": 0.96, "Vzz_axis": "along c"}}}, "ground_state": {"method": "r²SCAN", "program": "dft", "energy_above_hull_meV_per_atom": 125, "magnetic_order": "none"}, "notes_on_the_results": {"notes": ["By Löwdin's projections, Sn's valence shell holds 1.62 s and 2.98 p electrons, of which the p orbital along the axis of Vzz holds 1.22 electrons, and the two across it 0.88 each on average. These counts move charge from anions to cations, so they compare only between sites with like neighbours, and to about 0.03 electron. In our tests such counts followed large changes of a gradient, but not always those of about 10%. In a few test crystals an s electron was worth about +3.6 mm/s of shift, and a p electron −0.4.", "The remaining notes are on the crystal's structure and ground state.", "The crystal's relaxation began in space group R-3 with 14 atoms in the primitive cell, and ended within 0.03 Å of the higher symmetry of space group R-3m."]}, "run_times": {"this_property": ["r²SCAN single point with electric field gradients, 2 runs (14 atoms): 10 s (256 k-points) and 33 s (675 k-points) on 16 vCPUs.", "r²SCAN single point (14 atoms, 256 k-points): 25 s on 16 vCPUs (Intel Xeon).", "Together these used 18 vCPU-minutes."]}}